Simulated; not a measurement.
{"formula": "CuMoC2O4NH5", "space_group": "P-1", "property": "orbital make-up of the electronic states", "method": {"name": "r²SCAN, with Löwdin's projections of the states", "program": "our DFT code", "known_error": "In our tests on 61 crystals, our DFT code and VASP agreed within 0.05 eV on a centre and 1 point on a share nine times in ten, but another choice of orbitals often changes a share by 10 to 60% of itself, and typically moves a centre by 0.1 eV, or by 0.3 for an early metal's d and 0.7 for a metal's p."}, "notes": ["Our DFT code projects the states on free atoms' orbitals, made orthogonal by Löwdin's method, and our own script averages over energy, so counts and shares are approximate.", "A shell's centre is the mean energy of the middle 80% of its filled states, over all its element's atoms, and its marks are the means around their 10% and 90% points. Its count includes its share of the bonds, so a formally empty shell has one too.", "Energies are from the valence-band top, and states are counted down to −12 eV. A shell may have gaps between its marks, so its centre is a mean and needn't be a level. Weight in a distant band can pull a mark far out, and the centre too.", "The shares of the highest filled and the lowest empty state are means over any states that are degenerate with them. Those within 0.3 eV can differ, since a flatter band nearby can outweigh that state.", "The rest of the states lies in shells that aren't named, such as most elements' outer s, or in no orbital, as between the atoms. Most metals' empty p shells aren't projected on, so their neighbours' counts and shares take in part of that weight.", "The remaining notes are on the crystal's structure and ground state.", "r²SCAN binds monovalent Cu in oxides too weakly against divalent Cu and the metal, by about 0.1 eV for each Cu atom in our test against measurement. So it makes Cu₂O unstable against CuO and Cu, though the real one is stable.", "r²SCAN can choose the wrong magnetic order, or give one to a crystal that really has none."], "caution": "Some of these results are doubtful; see the notes after them.", "structure": {"cell": {"a": 5.589, "b": 6.809, "c": 9.21, "alpha": 100.68, "beta": 101.72, "gamma": 111.66}, "sites": [["N", "2i", 0.0539, 0.0123, 0.1629], ["H", "2i", 0.1103, 0.8849, 0.1636], ["H", "2i", 0.1968, 0.3165, 0.1155], ["H", "2i", 0.2772, 0.9334, 0.9318], ["H", "2i", 0.3603, 0.1943, 0.8979], ["H", "2i", 0.4477, 0.2281, 0.1833], ["Cu", "2i", 0.0642, 0.118, 0.3813], ["Mo", "2i", 0.1999, 0.6632, 0.3896], ["C", "2i", 0.2237, 0.0732, 0.9402], ["C", "2i", 0.2444, 0.1739, 0.1071], ["O", "2i", -0.0041, 0.6267, 0.6444], ["O", "2i", 0.0032, 0.8269, 0.4168], ["O", "2i", 0.2786, 0.6978, 0.2215], ["O", "2i", 0.5002, 0.761, 0.5374]], "relaxed_in": "r²SCAN", "starting_structure": "a measured one from the Crystallography Open Database"}, "values": {"filled_shells": {"N 2p": {"electrons_per_atom": 3.8, "centre_eV": -5.72, "lower_mark_eV": -10.2, "upper_mark_eV": -1.5}, "H 1s": {"electrons_per_atom": 0.6, "centre_eV": -5.65, "lower_mark_eV": -10.5, "upper_mark_eV": -3.2}, "Cu 3d": {"electrons_per_atom": 9.2, "centre_eV": -1.92, "lower_mark_eV": -4.6, "upper_mark_eV": -0.4}, "Mo 4d": {"electrons_per_atom": 3.4, "centre_eV": -4.62, "lower_mark_eV": -5.8, "upper_mark_eV": -2.7}, "C 2p": {"electrons_per_atom": 2.9, "centre_eV": -5.47, "lower_mark_eV": -8.7, "upper_mark_eV": -3.0}, "O 2p": {"electrons_per_atom": 4.8, "centre_eV": -3.17, "lower_mark_eV": -5.5, "upper_mark_eV": -1.2}}, "shares_within_0.3_eV_of_the_valence_band_top_percent": {"Cu 3d": 48, "O 2p": 29, "N 2p": 11, "C 2p": 3, "Mo 4d": 2, "H 1s": 1, "the rest": 6}, "shares_within_0.3_eV_of_the_conduction_band_bottom_percent": {"Cu 3d": 55, "O 2p": 19, "N 2p": 10, "Mo 4d": 7, "C 2p": 2, "H 1s": 1, "the rest": 7}, "shares_of_the_highest_filled_state_percent": {"Cu 3d": 45, "O 2p": 25, "N 2p": 15, "C 2p": 5, "Mo 4d": 2, "H 1s": 1, "the rest": 7}, "shares_of_the_lowest_empty_state_percent": {"Cu 3d": 55, "O 2p": 19, "N 2p": 9, "Mo 4d": 8, "C 2p": 1, "H 1s": 1, "the rest": 7}}, "ground_state": {"method": "r²SCAN", "program": "our DFT code", "energy_above_hull_meV_per_atom": 150, "magnetic_order": "antiferromagnetic"}, "notes_on_the_results": {"notes": ["What a shell has below the lowest energy that is counted, as in the 2s bands of N, O and F, is left out, so its count can be short. That limit may run through a band here, so the marks and centres of N 2p and H 1s may depend on it.", "The remaining notes are on the crystal's structure and ground state.", "Without a U, the gap in r²SCAN of a compound with moments on an open d shell can be several times too narrow."]}, "run_times": {"this_property": ["Our DFT code, r²SCAN single point with density of states (56 atoms, 36 k-points, 378-point k-mesh for the density of states, spin-polarised): 3.6 min on 16 vCPUs (AMD EPYC)."]}}